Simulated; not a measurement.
{"formula": "NiRhPdSn", "space_group": "I-4m2", "property": "Bader charges", "method": {"name": "r²SCAN, with Bader's analysis of the density", "program": "our DFT code", "known_error": "In our tests on over 100 crystals, our DFT code's and VASP's mean charges of an element differed by 0.01 e in the median, and by about 0.3 e at most, in perchlorates, where our DFT code's match a calculation with all the electrons."}, "notes": ["A Bader charge is not an oxidation state: in a salt it's usually smaller, and in an alloy it also counts how the atoms share the space.", "Our own script averages the atoms' charges, and gives any maximum of the density on a bond between two like atoms of a non-metal or metalloid to those atoms.", "Electrons between the atoms, as in an electride, count as an atom's unless the density has a maximum there.", "The values leave out spin–orbit coupling.", "The remaining notes are on the crystal's structure and ground state.", "r²SCAN can give a metal moments that are too large, or that the real one lacks, and can choose the wrong order."], "caution": "The crystal's structure or ground state is in some doubt; see the notes after the results.", "values": {"mean_charges_e": {"Ni": 0.18, "Rh": -0.51, "Pd": -0.44, "Sn": 0.78}, "mean_basin_volumes_Å3": {"Ni": 11.6, "Rh": 16.5, "Pd": 16.0, "Sn": 14.9}}, "structure": {"cell": {"a": 4.076, "c": 7.103}, "sites": [["Ni", "2a", 0, 0, 0], ["Rh", "2c", 0, 0.5, 0.25], ["Pd", "2d", 0, 0.5, 0.75], ["Sn", "2b", 0, 0, 0.5]], "relaxed_in": "r²SCAN", "starting_structure": "a calculated one from the Alexandria database"}, "ground_state": {"method": "r²SCAN", "program": "our DFT code", "energy_above_hull_meV_per_atom": 55, "magnetic_order": "antiferromagnetic", "kind_of_order_is_decided_in_this_method": false}, "notes_on_the_results": {"notes": ["The remaining notes are on the crystal's structure and ground state.", "The magnetic order is undecided, since the lowest states are too close to rank with confidence.", "In its magnetic order, a distortion strains the crystal by up to 0.3% and shifts atoms by up to 0.02 Å, which is averaged out in the structure that is given."]}, "run_times": {"this_property": ["Our DFT code, r²SCAN single point with Bader charges (8 atoms, 800 k-points, spin-polarised): 81 s on 16 vCPUs (AMD EPYC)."]}}